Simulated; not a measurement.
{"formula": "AgIr2F11", "space_group": "I4/mcm", "property": "orbital make-up of the electronic states", "method": {"name": "r²SCAN, with Löwdin's projections of the states", "program": "our DFT code", "known_error": "In our tests on 61 crystals, our DFT code and VASP agreed within 0.05 eV on a centre and 1 point on a share nine times in ten, but another choice of orbitals often changes a share by 10 to 60% of itself, and typically moves a centre by 0.1 eV, or by 0.3 for an early metal's d and 0.7 for a metal's p."}, "notes": ["Our DFT code projects the states on free atoms' orbitals, made orthogonal by Löwdin's method, and our own script averages over energy, so counts and shares are approximate.", "A shell's centre is the mean energy of the middle 80% of its filled states, over all its element's atoms, and its marks are the means around their 10% and 90% points. Its count includes its share of the bonds, so a formally empty shell has one too.", "What a shell has below the lowest energy that is counted, as in the 2s bands of N, O and F, is left out, so its count can be short.", "Energies are from the valence-band top, and states are counted down to −12 eV. A shell may have gaps between its marks, so its centre is a mean and needn't be a level. Weight in a distant band can pull a mark far out, and the centre too.", "The shares of the highest filled and the lowest empty state are means over any states that are degenerate with them. Those within 0.3 eV can differ, since a flatter band nearby can outweigh that state.", "The rest of the states lies in shells that aren't named, such as most elements' outer s, or in no orbital, as between the atoms. Most metals' empty p shells aren't projected on, so their neighbours' counts and shares take in part of that weight.", "These states are calculated without spin–orbit coupling, which would split Ir 5d, and could mix or swap the make-up of the band edges.", "The remaining notes are on the crystal's structure and ground state.", "The ground state's band edges weren't searched for again with spin–orbit coupling, so its gap with that may be too wide. The ground state's two gaps alone don't show whether spin–orbit coupling has inverted the bands.", "With spin–orbit coupling a gap in r²SCAN is usually too narrow, unless the bands are inverted, so it needn't be nearer the real one than the gap without.", "The magnetic orders were compared without spin–orbit coupling, which is strong on Ir, and can change which is lowest.", "r²SCAN can choose the wrong magnetic order, or give one to a crystal that really has none."], "caution": "The crystal's structure or ground state is in some doubt; see the notes after the results.", "values": {"filled_shells": {"Ag 4d": {"electrons_per_atom": 9.9, "centre_eV": -0.88, "lower_mark_eV": -1.9, "upper_mark_eV": -0.6}, "Ir 5d": {"electrons_per_atom": 6.1, "centre_eV": -4.64, "lower_mark_eV": -7.7, "upper_mark_eV": -0.4}, "F 2p": {"electrons_per_atom": 5.5, "centre_eV": -4.39, "lower_mark_eV": -7.1, "upper_mark_eV": -2.3}}, "shares_within_0.3_eV_of_the_valence_band_top_percent": {"Ir 5d": 54, "F 2p": 38, "Ag 4d": 7, "the rest": 1}, "shares_within_0.3_eV_of_the_conduction_band_bottom_percent": {"Ir 5d": 58, "F 2p": 38, "Ag 4d": 2, "the rest": 1}, "shares_of_the_highest_filled_state_percent": {"Ir 5d": 54, "F 2p": 36, "Ag 4d": 9, "the rest": 1}, "shares_of_the_lowest_empty_state_percent": {"Ir 5d": 59, "F 2p": 36, "Ag 4d": 4, "the rest": 2}}, "structure": {"cell": {"a": 9.002, "c": 10.402}, "sites": [["Ag", "4a", 0, 0, 0.25], ["Ir", "8h", 0.1566, 0.6566, 0], ["F", "4d", 0, 0.5, 0], ["F", "8h", 0.3015, 0.8015, 0], ["F", "32m", 0.0544, 0.237, 0.3716]], "relaxed_in": "r²SCAN", "starting_structure": "a calculated one from the Alexandria database"}, "ground_state": {"method": "r²SCAN", "program": "our DFT code", "energy_above_hull_meV_per_atom": 26, "magnetic_order": "antiferromagnetic"}, "notes_on_the_results": {"notes": ["The remaining notes are on the crystal's structure and ground state.", "Without a U, the gap in r²SCAN of a compound with moments on an open d shell can be several times too narrow."]}, "run_times": {"this_property": ["Our DFT code, r²SCAN single point with density of states (56 atoms, 48 k-points, 6×6×6 k-mesh for the density of states, spin-polarised): 2.0 min on 16 vCPUs (AMD EPYC)."]}}